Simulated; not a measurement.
{"formula": "ErBi2O4Cl", "space_group": "P4/mmm", "property": "Bader charges", "method": {"name": "r²SCAN, with Bader's analysis of the density", "program": "our DFT code", "known_error": "In our tests on ten compounds of lanthanides with 4f in the core, our DFT code's charge on the lanthanide was 0.03 to 0.08 e higher than VASP's, and no other element's differed by more."}, "notes": ["A Bader charge is not an oxidation state: in a salt it's usually smaller, and in an alloy it also counts how the atoms share the space.", "Our own script averages the atoms' charges, and gives any maximum of the density on a bond between two like atoms of a non-metal or metalloid to those atoms.", "The values leave out spin–orbit coupling.", "The remaining notes are on the crystal's structure and ground state.", "Er is calculated as trivalent, with its 4f electrons held in the core, so their moment and levels are left out. Its PAW file is pslibrary's, regenerated with an added f projector that was set by agreement with VASP.", "The gap in r²SCAN is typically 20 to 30% too narrow, by our tests.", "With spin–orbit coupling a gap in r²SCAN is usually too narrow, so it needn't be nearer the real one than the gap without.", "The ground state's values with spin–orbit coupling are our DFT code's without it, plus the changes that VASP finds in r²SCAN, since our DFT code can't add it with our PAW files that hold 4f electrons in the core."], "caution": "The crystal's structure or ground state is in some doubt; see the notes after the results.", "values": {"mean_charges_e": {"Er": 2.26, "Bi": 1.89, "O": -1.31, "Cl": -0.78}, "mean_basin_volumes_Å3": {"Er": 12.3, "Bi": 19.8, "O": 13.0, "Cl": 28.2}}, "structure": {"cell": {"a": 3.84, "c": 8.956}, "sites": [["Er", "1a", 0, 0, 0], ["Bi", "2h", 0.5, 0.5, 0.2761], ["O", "4i", 0, 0.5, 0.1513], ["Cl", "1b", 0, 0, 0.5]], "relaxed_in": "r²SCAN", "starting_structure": "a measured one from the Crystallography Open Database"}, "ground_state": {"method": "r²SCAN", "program": "our DFT code", "energy_above_hull_meV_per_atom": 0, "magnetic_order_without_4f_moments": "none"}, "notes_on_the_results": {"notes": ["The remaining notes are on the crystal's structure and ground state.", "The ground state's band edges weren't searched for again with spin–orbit coupling, so its gap with that may be too wide."]}, "run_times": {"this_property": ["Our DFT code, r²SCAN single point with Bader charges (8 atoms, 294 k-points): 12 s on 4 vCPUs (AMD EPYC)."]}}